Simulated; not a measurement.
{"formula": "ZnBeSe2", "space_group": "R3m", "property": "spin–orbit splittings at the band edges", "method": {"name": "r²SCAN with spin–orbit coupling", "program": "dft", "known_error": "In our tests on 11 semiconductors with no atom heavier than tellurium, r²SCAN's split-off energies were typically 5% under the measured ones (in Carrier and Wei, arXiv:cond-mat/0403409), while its gaps are usually too narrow, and its spin splittings have had only one test against measurement (Sakano et al., arXiv:1205.3005)."}, "notes": ["The bands, and so the gap, were made self-consistent with spin–orbit coupling, with no atom moved.", "The remaining notes are on the crystal's structure and ground state.", "The gap in r²SCAN is typically 20 to 30% too narrow, by our tests."], "caution": "Some of these results are doubtful; see the notes after them.", "values": {"r²SCAN_gap_without_the_coupling_eV": 2.89, "r²SCAN_gap_with_the_coupling_eV": 2.77, "valence_top_at": "Γ", "conduction_bottom_at": "Γ", "valence_spin_splitting_meV": 0, "valence_spin_splitting_coefficient_α_eV_Å": "under 0.05", "conduction_spin_splitting_meV": 0, "conduction_spin_splitting_coefficient_α_eV_Å": 0.06}, "structure": {"cell": {"a": 3.831, "c": 18.848}, "sites": [["Zn", "3a", 0, 0, 0], ["Be", "3a", 0, 0, 0.4991], ["Se", "3a", 0, 0, 0.1293], ["Se", "3a", 0, 0, 0.6169]], "relaxed_in": "r²SCAN", "starting_structure": "a calculated one from the Alexandria database"}, "ground_state": {"method": "r²SCAN", "program": "dft", "energy_above_hull_meV_per_atom": 42, "magnetic_order": "none"}, "notes_on_the_results": {"notes": ["Without the coupling, the valence edge at Γ has three levels within 311 meV. With it, the second pair of levels there lies 156 meV lower than the first, and the third 547 meV lower. The closest fit to one threefold level has a split-off energy of 375 meV. That doesn't count as a value, since levels so far apart may be unrelated, and fit by chance.", "Without the coupling, the conduction edge isn't a threefold level that lies clear of the other bands, so it gets no split-off energy.", "Spins at the valence edge: the band's two branches lie within 1 meV of each other. Near Γ they have no splitting that is linear in k, or one with a coefficient under 0.05 eV Å. The fit gives about 0.012, which is too small to be resolved here.", "Spins at the conduction edge: the band's two branches lie within 1 meV of each other. Near Γ they part by 2αk, with a linear coefficient α of 0.06 eV Å across [0 0 1] and next to nothing along it. The spins circle round the point at right angles to k, in Rashba's pattern. Their component along any one axis makes up at most 50% of their squared length, with each direction of k weighted by its splitting squared. Rashba's pattern makes up 100% of the spins' squared length, with the same weights."]}, "run_times": {"this_property": ["r²SCAN+SOC single point with band energies (4 atoms, 108 k-points, with a search for the band edges over many further k-points): 12 s on 4 vCPUs (AMD EPYC)."]}}